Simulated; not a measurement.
{"formula": "NdPtSb", "space_group": "P6_3mc", "property": "electric field gradients and quadrupole couplings", "method": {"name": "r²SCAN", "program": "our DFT code", "known_error": "These runs use's own PAW data, which differ from the ground state's."}, "notes": ["The gradients are for atoms at rest. Vzz is the tensor's principal value of largest size. A coupling is the size of eQVzz/h, for the isotope's tabulated quadrupole moment Q (Stone, IAEA, INDC(NDS)-0833, 2021).", "Spin–orbit coupling is left out, which can move the gradients at and beside Pt and Sb. In our tests it moved some heavy elements' by next to nothing, and Bi's in Bi₂Se₃ by over half.", "We haven't compared a gradient at Pt with measurement, so the known error doesn't cover it.", "In our tests on five metals of lanthanides with 4f in the core, each relaxed in both codes, our DFT code's and VASP's gradients at atoms other than the lanthanide and Pt differed by up to a quarter, and small ones and their asymmetries by more.", "Any hyperfine field from the 4f moments of Nd is left out.", "The remaining notes are on the crystal's structure and ground state.", "A real form can lie above another if it is made at high pressure or temperature. DFT can also misrank two forms, as r²SCAN puts rutile above anatase, and hcp Co above bcc.", "Nd is calculated as trivalent, with its 4f electrons held in the core, so their moment and levels are left out. Its PAW file is pslibrary's, regenerated with an added f projector that was set by agreement with VASP.", "The ground state's values with spin–orbit coupling are our DFT code's without it, plus the changes that VASP finds in r²SCAN, since our DFT code can't add it with our PAW files that hold 4f electrons in the core."], "caution": "Some of these results are doubtful; see the notes after them.", "values": {"sites": {"Nd": {"Vzz_1e21_V_per_m2": null}, "Pt": {"Vzz_1e21_V_per_m2": 28.5, "asymmetry": 0.0, "Vzz_axis": "along c"}, "Sb": {"Vzz_1e21_V_per_m2": -5.61, "asymmetry": 0.0, "isotope": "121Sb", "quadrupole_coupling_size_MHz": 73.7, "highest_NQR_line_MHz": 22.1}}}, "structure": {"cell": {"a": 4.536, "c": 8.215}, "sites": [["Nd", "2a", 0, 0, 0], ["Pt", "2b", "1/3", "2/3", 0.2115], ["Sb", "2b", "1/3", "2/3", 0.7597]], "relaxed_in": "r²SCAN", "starting_structure": "a calculated one from the Materials Project"}, "ground_state": {"method": "r²SCAN", "program": "our DFT code", "energy_above_hull_meV_per_atom": 38, "magnetic_order_without_4f_moments": "none"}, "notes_on_the_results": {"notes": ["In 10²¹ V/m², Vzz comes out as +0.04 (asymmetry 0.00) at Nd. That isn't given as a value, since the 4f electrons are frozen as a round shell, which leaves out their own gradient.", "By Löwdin's projections in our DFT code, Pt's d orbitals hold 9.13 electrons, and dxy + dx²−y² − (dxz + dyz)/2 − dz² is −0.11, with z along the axis of Vzz. These counts move charge from anions to cations, so they compare only between sites with like neighbours, and to about 0.03 electron. A positive imbalance makes Vzz more positive, but uneven p orbitals, which aren't counted, often outweigh it.", "The gradient at Pt is what is left of large parts that cancel.", "At Sb, a coarser mesh of k-points may change the gradient by up to a quarter, or by 0.04 × 10²¹ V/m² where it is small.", "The remaining notes are on the crystal's structure and ground state.", "The crystal lies 38 meV per atom above another structure of this formula, one built by analogy with a form of GdPtSb, in space group F-43m."]}, "run_times": {"this_property": ["Our DFT code, r²SCAN single point with electric field gradients (6 atoms, 3,240 k-points): 1.7 min on 4 vCPUs (Intel Xeon).", "Our DFT code, r²SCAN single point with electric field gradients on a coarser k-mesh as a check (6 atoms, 1,568 k-points): 28 s on 4 vCPUs (Intel Xeon).", "Our DFT code, r²SCAN single point (6 atoms, 726 k-points): 21 s on 4 vCPUs (AMD EPYC).", "Together these used 10 vCPU-minutes."]}}